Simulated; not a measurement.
{"formula": "C7H6N2S3", "space_group": "P2_1/c", "property": "electric field gradients and quadrupole couplings", "method": {"name": "r²SCAN+rVV10", "program": "dft", "known_error": "In our tests on 74 crystals, 83 quadrupole couplings of various elements lay typically 10% from the measured ones, and within 25% four times in five, though small ones can be far off."}, "notes": ["The gradients are for atoms at rest. Vzz is the tensor's principal value of largest size. A coupling is the size of eQVzz/h, for the isotope's tabulated quadrupole moment Q (Stone, IAEA, INDC(NDS)-0833, 2021). A site's number counts its element's sites in the structure's order.", "Our tests had no ²H, and no ¹⁴N in a molecule. Where water or a CH₃, NH₃ or NH₄ group turns, a measured coupling is an average, and can be far smaller."], "caution": "Some of these results are doubtful; see the notes after them.", "structure": {"cell": {"a": 5.69, "b": 7.405, "c": 20.219, "beta": 101.95}, "sites": [["C", "4e", 0.0641, 0.1009, 0.378], ["C", "4e", 0.0685, 0.0707, 0.3103], ["C", "4e", 0.1276, 0.6187, 0.2401], ["C", "4e", 0.1418, 0.6821, 0.1046], ["C", "4e", 0.3307, 0.6968, 0.2228], ["C", "4e", 0.3375, 0.7281, 0.1552], ["C", "4e", 0.4386, 0.658, 0.354], ["H", "4e", -0.015, 0.7392, 0.0068], ["H", "4e", 0.2237, 0.0058, 0.2974], ["H", "4e", 0.2177, 0.0095, 0.4719], ["H", "4e", 0.2787, 0.7127, 0.5278], ["H", "4e", 0.3875, -0.014, 0.4148], ["H", "4e", 0.4941, 0.7114, 0.6415], ["N", "4e", 0.1454, 0.7059, 0.0369], ["N", "4e", 0.2587, 0.062, 0.4291], ["S", "4e", 0.1503, 0.5773, 0.326], ["S", "4e", 0.4246, 0.156, 0.065], ["S", "4e", 0.4322, 0.2411, 0.2098]], "relaxed_in": "r²SCAN+rVV10", "starting_structure": "a measured one from the Crystallography Open Database"}, "values": {"sites": {"C1": {"Vzz_1e21_V_per_m2": -2.2, "asymmetry": 0.77}, "C2": {"Vzz_1e21_V_per_m2": 1.17, "asymmetry": 0.28}, "C3": {"Vzz_1e21_V_per_m2": -1.94, "asymmetry": 0.53}, "C4": {"Vzz_1e21_V_per_m2": -2.25, "asymmetry": 0.6}, "C5": {"Vzz_1e21_V_per_m2": -1.9, "asymmetry": 0.61}, "C6": {"Vzz_1e21_V_per_m2": 1.37, "asymmetry": 0.36}, "C7": {"Vzz_1e21_V_per_m2": -1.86, "asymmetry": 0.42}, "H1": {"Vzz_1e21_V_per_m2": 3.48, "asymmetry": 0.16, "isotope": "2H", "quadrupole_coupling_size_MHz": 0.241, "highest_NQR_line_MHz": 0.19}, "H2": {"Vzz_1e21_V_per_m2": 2.87, "asymmetry": 0.09, "isotope": "2H", "quadrupole_coupling_size_MHz": 0.198, "highest_NQR_line_MHz": 0.153}, "H3": {"Vzz_1e21_V_per_m2": 3.28, "asymmetry": 0.18, "isotope": "2H", "quadrupole_coupling_size_MHz": 0.226, "highest_NQR_line_MHz": 0.18}, "H4": {"Vzz_1e21_V_per_m2": 3.5, "asymmetry": 0.16, "isotope": "2H", "quadrupole_coupling_size_MHz": 0.242, "highest_NQR_line_MHz": 0.191}, "H5": {"Vzz_1e21_V_per_m2": 3.62, "asymmetry": 0.15, "isotope": "2H", "quadrupole_coupling_size_MHz": 0.25, "highest_NQR_line_MHz": 0.197}, "H6": {"Vzz_1e21_V_per_m2": 2.85, "asymmetry": 0.09, "isotope": "2H", "quadrupole_coupling_size_MHz": 0.197, "highest_NQR_line_MHz": 0.152}, "N1": {"Vzz_1e21_V_per_m2": -8.22, "asymmetry": 0.27, "Vzz_axis": "at 73° to the line to its nearest atom, an H", "isotope": "14N", "quadrupole_coupling_size_MHz": 4.06, "highest_NQR_line_MHz": 3.32}, "N2": {"Vzz_1e21_V_per_m2": -8.26, "asymmetry": 0.3, "Vzz_axis": "at 73° to the line to its nearest atom, an H", "isotope": "14N", "quadrupole_coupling_size_MHz": 4.08, "highest_NQR_line_MHz": 3.36}, "S1": {"Vzz_1e21_V_per_m2": 17.7, "asymmetry": 0.72, "isotope": "33S", "quadrupole_coupling_size_MHz": 29.6, "highest_NQR_line_MHz": 16.0}, "S2": {"Vzz_1e21_V_per_m2": 19.1, "asymmetry": 0.91, "isotope": "33S", "quadrupole_coupling_size_MHz": 32.1, "highest_NQR_line_MHz": 18.1}, "S3": {"Vzz_1e21_V_per_m2": 17.5, "asymmetry": 0.69, "isotope": "33S", "quadrupole_coupling_size_MHz": 29.4, "highest_NQR_line_MHz": 15.8}}}, "ground_state": {"method": "r²SCAN+rVV10", "program": "dft", "energy_above_hull_meV_per_atom": 179, "magnetic_order": "none"}, "notes_on_the_results": {"notes": ["By Löwdin's projections, N1's p orbital along the axis of Vzz holds 1.70 electrons, and the two across it 1.27 each on average; N2's p orbital along the axis of Vzz holds 1.71 electrons, and the two across it 1.27 each on average. These counts move charge from anions to cations, so they compare only between sites with like neighbours, and to about 0.03 electron. In our tests such counts followed large changes of a gradient, but not always those of about 10%.", "Where the asymmetry is near 1, Vzz's sign and axis say little.", "The remaining notes are on the crystal's structure and ground state.", "In our tests on crystals of molecules, so narrow a gap in r²SCAN+rVV10 was typically 25 to 40% narrower than HSE06's, which may itself be too narrow."]}, "run_times": {"this_property": ["r²SCAN+rVV10 single point with electric field gradients (72 atoms, 48 k-points): 27 s on 16 vCPUs (AMD EPYC).", "r²SCAN+rVV10 single point (72 atoms, 48 k-points): 99 s on 16 vCPUs (Intel Xeon).", "Together these used 34 vCPU-minutes."]}}